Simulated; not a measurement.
{"formula": "HfTa2Sb", "space_group": "Cmcm", "property": "relaxed structure and formation energy", "method": {"name": "r²SCAN", "program": "dft", "known_error": "On compounds other than oxides and halides in our tests, it missed measured formation enthalpies by 0.06 eV per atom and volumes by 1.6% on average. Its competing phases and elements may have used any of our builds. Put on one zero, their energies agreed within 0.13 meV per atom in nine of ten, but about one magnetic run in fifty ended in another state."}, "notes": ["A learned potential took the relaxation's first steps, and DFT finished it. No distortion of lower symmetry was looked for, except any that an order of spins or orbitals brings, so the crystal may be unstable against one.", "The values with spin–orbit coupling rest on a further run, with no atom moved. All the others leave it out.", "The hull is built from a list of measured and predicted phases of these elements, in the same method. Most of those were relaxed by a learned potential and then loosely by DFT, which in a few left the potential's cell as it was.", "In our tests the cohesive energies of 22 transition metals missed by 0.4 eV per atom on average, and a compound carries its elements' errors in proportion.", "The states at the Fermi level are averaged over about 0.1 eV.", "A label such as Ta1 counts that element's sites, in the structure's order.", "The formation energy is relative to hcp Hf, bcc Ta and rhombohedral Sb.", "Our list of phases has no other structure of this formula, so none was compared."], "values": {"formation_energy_eV_per_atom": -0.323, "energy_above_hull_meV_per_atom": 0, "cohesive_energy_eV_per_atom": 6.53, "band_gap_eV": 0.0, "states_at_fermi_level_per_eV_per_atom": 0.47, "unenhanced_sommerfeld_coefficient_mJ_per_K2_per_mol_of_atoms": 1.11, "density_g_per_cm3": 13.82, "volume_Å3_per_atom": 19.89, "magnetic_order": "none", "formation_energy_with_spin_orbit_eV_per_atom": -0.329, "band_gap_with_spin_orbit_eV": 0.0, "states_at_fermi_level_with_spin_orbit_per_eV_per_atom": 0.48, "dimensions_of_bonding": 3, "is_polar": false, "nearest_neighbours_Å": {"Ta–Sb": 2.83, "Ta–Ta": 2.88, "Hf–Sb": 2.9}, "neighbours": {"Hf": "5 Sb (1 at 2.90 and 4 at 2.92 Å), 4 Ta (2 at 3.09 and 2 at 3.53 Å) and 6 Hf (2 at 3.57 and 4 at 3.74 Å)", "Ta1": "10 Ta (6 at 2.88, 2 at 3.34 and 2 at 3.57 Å), 2 Sb at 3.01 Å and 2 Hf at 3.09 Å", "Ta2": "2 Sb at 2.83 Å, 10 Ta (6 at 2.88, 2 at 3.06 and 2 at 3.57 Å) and 2 Hf at 3.53 Å", "Sb": "4 Ta (2 at 2.83 and 2 at 3.01 Å) and 5 Hf (1 at 2.90 and 4 at 2.92 Å)"}, "shortest_distances_of_other_pairs_Å": {"Sb–Sb": 3.57}, "lowest_mixture_of_other_formulas": [{"formula": "Ta15Sb", "space_group": "Fm-3", "share_of_atoms": 0.533, "formation_energy_eV_per_atom": -0.071, "structure_is_from": "our own calculations"}, {"formula": "HfSb", "space_group": "Cmcm", "share_of_atoms": 0.333, "formation_energy_eV_per_atom": -0.624, "structure_is_from": "the Materials Project"}, {"formula": "Hf5Sb3", "space_group": "I4/mcm", "share_of_atoms": 0.133, "formation_energy_eV_per_atom": -0.557, "structure_is_by_analogy": true}], "energy_above_that_mixture_meV_per_atom": -3}, "structure": {"cell": {"a": 3.574, "b": 19.752, "c": 4.51}, "sites": [["Hf", "4c", 0, 0.1896, 0.25], ["Ta", "4c", 0, 0.5623, 0.25], ["Ta", "4c", 0, 0.9478, 0.25], ["Sb", "4c", 0, 0.3365, 0.25]], "relaxed_in": "r²SCAN", "before_relaxation": {"source": "a guess, made by putting other elements into another crystal's structure, and relaxing or resizing it with learned potentials", "space_group": "Cmcm", "cell": {"a": 3.592, "b": 19.695, "c": 4.484}, "sites": [["Hf", "4c", 0, 0.1894, 0.25], ["Ta", "4c", 0, 0.5619, 0.25], ["Ta", "4c", 0, 0.947, 0.25], ["Sb", "4c", 0, 0.3359, 0.25]]}}, "notes_on_the_results": {"notes": ["The relaxed crystal is itself among the listed phases, one built by analogy with a form of HfTi₂Sb.", "No lower state came from starting with parallel or opposed spins."]}, "run_times": {"relaxation_and_ground_state": ["The learned potential PET-MAD, first guess at the structure, which DFT may not use (8 atoms): 10 s on 4 vCPUs (AMD EPYC).", "r²SCAN single point, 8 runs (8 atoms): from 11 s (60 k-points, spin-polarised) to 25 s (200 k-points, spin-polarised, light settings) on 4 vCPUs (AMD EPYC), summing to 2.2 min.", "r²SCAN single point, 4 runs (16 atoms, spin-polarised, light settings): from 14 s (100 k-points) to 36 s (144 k-points) on 16 vCPUs (AMD EPYC), summing to 81 s.", "r²SCAN relaxation (8 atoms, 336 k-points, 7 steps): 14 s on 16 vCPUs (AMD EPYC).", "r²SCAN single point with band energies (8 atoms, 336 k-points, bands at 239 k-points): 10 s on 16 vCPUs (AMD EPYC).", "r²SCAN single point with density of states (8 atoms, 189 k-points, 1,512-point k-mesh for the density of states): 11 s on 16 vCPUs (AMD EPYC).", "r²SCAN+SOC single point with density of states (8 atoms, 189 k-points, 1,512-point k-mesh for the density of states): 36 s on 16 vCPUs (AMD EPYC).", "Together these used 50 vCPU-minutes."]}}